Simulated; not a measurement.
{"formula": "La4AuC", "space_group": "C2/c", "property": "optical response and colour of a metal", "method": {"name": "r²SCAN", "program": "dft", "known_error": "In our tests on 21 metals, its reflectance near 633 nm missed the measured one by 4 percentage points in the median, but by 19 to 28 in copper, TiN and AuAl₂, and in an earlier test by 38 in VN."}, "notes": ["The spectrum is that of independent particles, without local fields or spin–orbit coupling. The free electrons' damping isn't calculated, but taken as 0.1 eV. The transitions between bands are smeared by 0.1 eV, and their lifetimes, which would smooth peaks and dips, are left out.", "A reflectance is a flat surface's at normal incidence, and the colour is that of its mirror reflection in daylight. They and ε are means over polarisations. The film is free-standing and has that mean ε, and the sunlight is AM1.5G. The sphere is far smaller than the wavelength, and a value for a range is a mean over photon energy.", "r²SCAN misplaces the f levels of La, so the transitions from or to them are unreliable.", "The lowest plasmon is taken as the first energy at which ε₁ rises through zero with an ε₂ under 2, or under 5 if that zero is sharp. The strongest peak of energy loss can lie far higher. Over 8 eV ε₁ often grazes zero, so the plasmon can be many eV wide, and another zero could have counted. Its energy hasn't been tested against measurement."], "values": {"unscreened_plasma_energy_of_free_electrons_eV": 2.07, "least_unscreened_plasma_energy_over_polarisations_eV": 1.95, "polarisation_of_plasmon_and_onset": "none, as they are those of the mean ε", "lowest_plasmon_eV": 11.23, "interband_onset_eV": null, "reflectance_percent": {"450 nm": 50, "550 nm": 54, "633 nm": 54, "650 nm": 54}, "permittivity_at_633_nm": {"ε1": -3.5, "ε2": 15}, "interband_ε2": {"0.5 eV": 72, "0.75 eV": 52, "1 eV": 36, "1.25 eV": 27, "1.5 eV": 20, "2 eV": 15, "3 eV": 8.7, "5 eV": 6.1}, "plasmonic_quality_−ε1/ε2_at_633_nm": 0.23, "colour_CIELAB": {"L*": 78, "a*": -1, "b*": 3, "C*": 3}, "sunlight_absorbed_by_an_opaque_piece_percent": 41, "daylight_through_a_10_nm_film_percent": 31, "width_of_hyperbolic_range_eV": 0.0, "absorption_of_a_small_sphere_in_water_um2_per_um3": {"400 to 700 nm": 23, "700 to 1350 nm": 6.3}, "mean_interband_ε2_from_800_to_2500_nm": 39}, "structure": {"cell": {"a": 8.467, "b": 14.892, "c": 6.551, "beta": 121.29}, "sites": [["La", "8f", 0.1305, 0.199, 0.1303], ["La", "8f", 0.2313, 0.0465, 0.6935], ["Au", "4e", 0, 0.6176, 0.25], ["C", "4e", 0, 0.0708, 0.25]], "relaxed_in": "r²SCAN", "starting_structure": "a calculated one from the Alexandria database"}, "ground_state": {"method": "r²SCAN", "program": "dft", "energy_above_hull_meV_per_atom": 87, "magnetic_order": "none"}, "notes_on_the_results": {"notes": ["The free electrons' plasma energy is 2.07 eV (2.1 along b, 2.1 nearly perpendicular to the bc plane and 1.9 at 3° from c). With the transitions between bands, the lowest plasmon lies at 11.23 eV, where the mean ε₁ rises through zero and ε₂, with the free electrons' part, is 0.74.", "The mean ε₂ of the transitions between bands is already over 1 at 0.3 eV, the lowest energy that is looked at, so no onset is given. A clear window, in which it stays under 1 just above the plasmon, is looked for only where the plasmon lies under 5 eV.", "At 633 nm, depending on the polarisation, the reflectance runs from 51 to 58%, a contrast of 8 points by the unrounded values.", "The absorption of a small sphere of it in water has no strong, clear peak between 0.5 and 5 eV, but rises to 67 μm² per μm³ by 5 eV. The sphere's plasmon needs ε₁ near −3.5 and a small ε₂.", "From 4.07 eV to 5.21 eV, ε₁ is negative for one polarisation and positive for another, and that is the widest of several such stretches. But to count as hyperbolic it has to be larger in size than ε₂ in both, and no such range is 0.05 eV wide. Within that stretch it comes nearest at 5.00 eV, where ε is −1.1 + 6.3i at 9° from c and 0.72 + 5.5i nearly perpendicular to the bc plane."]}, "run_times": {"this_property": ["r²SCAN single point with independent-particle optics (12 atoms, 175 k-points, 260 bands, k·p interpolation between the k-points): 65 s on 16 vCPUs (AMD EPYC)."]}}